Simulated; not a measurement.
{"formula": "ZrFeCoP2", "space_group": "I-4m2", "property": "Bader charges", "method": {"name": "r²SCAN, with Bader's analysis of the density", "program": "our DFT code", "known_error": "In our tests on over 100 crystals, our DFT code's and VASP's mean charges of an element differed by 0.01 e in the median, and by about 0.3 e at most, in perchlorates, where our DFT code's match a calculation with all the electrons."}, "notes": ["A Bader charge is not an oxidation state: in a salt it's usually smaller, and in an alloy it also counts how the atoms share the space.", "Our own script averages the atoms' charges, and gives any maximum of the density on a bond between two like atoms of a non-metal or metalloid to those atoms.", "Electrons between the atoms, as in an electride, count as an atom's unless the density has a maximum there.", "The remaining notes are on the crystal's structure and ground state.", "r²SCAN puts the magnetic metals Cr, Fe and Co too low in energy beside many of their compounds, so one that has been made can seem unstable, most of all where that element is among its competing phases.", "r²SCAN can give a metal moments that are too large, or that the real one lacks, and can choose the wrong order."], "values": {"mean_charges_e": {"Zr": 1.72, "Fe": 0.09, "Co": -0.1, "P": -0.85}, "mean_basin_volumes_Å3": {"Zr": 13.2, "Fe": 10.5, "Co": 10.7, "P": 14.8}}, "structure": {"cell": {"a": 3.751, "c": 9.097}, "sites": [["Zr", "2a", 0, 0, 0], ["Fe", "2c", 0, 0.5, 0.25], ["Co", "2d", 0, 0.5, 0.75], ["P", "4e", 0, 0, 0.374]], "relaxed_in": "r²SCAN", "starting_structure": "a calculated one from the Alexandria database"}, "ground_state": {"method": "r²SCAN", "program": "our DFT code", "energy_above_hull_meV_per_atom": 63, "magnetic_order": "antiferromagnetic"}, "run_times": {"this_property": ["Our DFT code, r²SCAN single point with Bader charges (10 atoms, 726 k-points, spin-polarised): 33 s on 16 vCPUs (AMD EPYC)."]}}